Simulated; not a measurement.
{"material": "Pm-3m SrMg(111) on Fm-3m Rh₂P(111)", "family": "joints between two conductors", "design": {"substrate": "Rh2P", "film": "SrMg", "fit": 1}, "method": "One abrupt interface between two stoichiometric slabs in vacuum, at 0 K, with the film strained to the substrate. Indices are on the axes of each space group's standard setting. Each crystal was relaxed beforehand in r²SCAN+rVV10 in VASP. The learned potential PET-MAD ranked its faces and endings, and with D3 chose the arrangement, and but for magnetic metals and some other magnets set the film's thinning and inner displacements and each slab's far face, which DFT holds as they are. r²SCAN+rVV10 in our DFT code (PAW, 480 eV, dipole correction) relaxed up to 6 Å on each side of the interface, and the same atoms of each slab alone, for up to three pairs of endings. The values are those of the pair with the highest work of separation less the cost of its two cuts, which is the potential's less what the bare slabs gain in DFT.", "check_against_measurements": {"summary": "The works were compared with published values for 30 pairs. The 6 pairs of solid elements, whose values rest on estimated surface energies, were 0.27 J/m² off (root mean square), but the 24 of a metal on a carbide, nitride or boride, mostly measured as liquid drops and then raised by 28% (the median by which the solid metals' calculated surface energies exceed their liquids' measured surface tensions), were 1.3 J/m² too high on average, and their differences hardly beat predicting none (1.15 against 1.26 J/m²). The work functions of 41 faces, nearly all of elements, were 0.31 eV off, and 0.11 eV too low on average. Works between other compounds, and the distance, are unchecked. About a fifth of the library was added after this comparison: most of its magnets, ordered alloys and semimetals, every crystal of over 24 atoms, and those with Pr, Nd or a noble gas.", "properties": {"work of separation": {"bar": "missed, with an error in a change of 1.18 J/m², against a bar of 0.45 and 1.44 for predicting no change", "least_change_taken_as_resolved": "1.45 J/m²"}, "contact potential": {"bar": "missed, with an error in a change of 0.41 eV, against a bar of 0.30 and 0.82 for predicting no change", "least_change_taken_as_resolved": "0.45 eV"}}}, "warnings": ["Nothing tests how far the two crystals would react in time, or whether this interface could be grown. Other faces, endings or oxygen contents can give very different values."], "caution": "Some of these results are doubtful; see the notes after them.", "substrate": {"formula": "Rh2P", "space_group": "Fm-3m", "lattice_lengths_A": [5.498, 5.498, 5.498], "face": "(111)", "cells_in_the_ending": 1, "outer_planes_before_relaxing": "Rh, P at 0.8 Å, Rh at 1.6 Å", "on_the_relaxed_bare_face": "each element's outermost atom lies at a depth of 0.0 Å for Rh and 0.7 Å for P", "bare_work_function_eV": 4.68}, "film": {"formula": "SrMg", "space_group": "Pm-3m", "lattice_lengths_A": [4.179, 4.179, 4.179], "face": "(111)", "cells_in_the_ending": 1, "outer_planes_before_relaxing": "Mg, Sr at 1.2 Å, Mg at 2.4 Å", "on_the_relaxed_bare_face": "each element's outermost atom lies at a depth of 0.0 Å for Mg and 0.7 Å for Sr", "note": "The lattice lengths are the unstrained crystal's, and the bare levels the strained film's.", "bare_work_function_eV": 3.04}, "fit": "3 cells of SrMg(111) on 7 of Rh₂P(111), with [11-2] along [2-31], in 91.6 Å² and 114 atoms; the film is strained by +0.5% and +0.5% in the plane and −0.2% along its normal", "values": {"work_of_separation_J_per_m2": 2.31, "shortest_distance_across_A": 2.62, "contact_potential_eV": -1.65}, "standard_errors": {}, "definitions": {"work_of_separation_J_per_m2": "The energy to part the interface into two relaxed slabs, with the film still strained.", "shortest_distance_across_A": "The shortest distance between an atom of the substrate and one of the film.", "contact_potential_eV": "The film's work function less the substrate's, on the bare faces that join."}, "search": ["the learned potential PET-MAD, with D3's dispersion, relaxed 32 placings of 2 pairs of endings, and has a work of separation of 2.54 J/m² for this one", "Rh₂P ends, before relaxing and in one cell of its face, in Rh, P at 0.8 Å, Rh at 1.6 Å", "SrMg ends, before relaxing and in one cell of its face, in Mg, Sr at 1.2 Å, Mg at 2.4 Å"], "other_endings": ["in the same DFT with SrMg ending in Sr, Mg at 1.2 Å, Sr at 2.4 Å, which ranks 0.34 J/m² behind: contact potential −2.18 eV and work of separation 1.96 J/m², with a bare work function of 2.50 eV for SrMg and Mg–Rh nearest across (its joined cell's furthest atom, of Mg, moved 1.68 Å; less sure, for a rearranged joined cell)"], "bonding": "shortest distance across 2.62 Å (Mg–Rh, the film's atom first); contacts within 1.17 times their covalent radii and 0.7 Å of both atoms' shortest: Mg–Rh 18.6 per nm² at 2.62–3.19 Å, Sr–Rh 6.5 per nm² at 2.91–3.06 Å, Sr–P 3.3 per nm² at 3.31–3.32 Å", "structure": {"cell_A": [[-1.944, 10.1, 0.0], [-7.775, -6.734, 0.0], [0.0, 0.0, 38.4]], "symbols": "Rh P Rh Rh P Rh Rh P Rh Rh P Rh Rh P Rh Rh P Rh Rh P Rh Rh P Rh Rh P Rh Rh P Rh Rh P Rh Rh P Rh Rh P Rh Rh P Rh Rh P Rh Rh P Rh Rh P Rh Rh P Rh Rh P Rh Rh P Rh Rh P Rh Rh P Rh Rh P Rh Rh P Rh Rh P Rh Rh P Rh Rh P Rh Rh P Rh Sr Mg Sr Mg Sr Mg Sr Mg Sr Mg Sr Mg Sr Mg Sr Mg Sr Mg Sr Mg Sr Mg Sr Mg Sr Mg Sr Mg Sr Mg", "substrate_atoms": 84, "positions_from_the_learned_potential_A": [[-5.83, -1.13, 7.66], [-5.83, -3.37, 8.38], [-3.89, -2.25, 9.2], [-5.83, -3.37, 10.76], [-3.89, -2.24, 11.55], [-5.83, -1.12, 12.34], [-3.89, -2.24, 13.92], [-5.83, -1.11, 14.7], [-5.82, -3.34, 15.51], [-5.82, -1.06, 17.1], [-5.8, -3.36, 17.87], [-3.88, -2.27, 18.57], [-7.77, 2.24, 7.66], [-7.77, -0.0, 8.38], [-5.83, 1.12, 9.2], [-7.77, -0.0, 10.76], [-5.83, 1.12, 11.55], [-7.78, 2.24, 12.34], [-5.83, 1.12, 13.91], [-7.77, 2.24, 14.7], [-7.77, -0.0, 15.5], [-7.74, 2.21, 17.1], [-7.78, 0.01, 17.92], [-5.84, 1.13, 18.79], [-3.88, 2.24, 7.66], [-3.89, -0.0, 8.38], [-1.94, 1.12, 9.2], [-3.89, -0.0, 10.76], [-1.94, 1.12, 11.55], [-3.89, 2.24, 12.34], [-1.94, 1.12, 13.92], [-3.9, 2.24, 14.7], [-3.89, 0.01, 15.5], [-3.94, 2.23, 17.1], [-3.89, -0.0, 17.92], [-1.92, 1.16, 18.51], [-5.83, 5.61, 7.66], [-5.83, 3.36, 8.38], [-3.89, 4.49, 9.2], [-5.83, 3.37, 10.76], [-3.89, 4.49, 11.55], [-5.83, 5.61, 12.34], [-3.89, 4.49, 13.92], [-5.83, 5.62, 14.7], [-5.84, 3.36, 15.5], [-5.82, 5.59, 17.06], [-5.82, 3.37, 17.91], [-3.87, 4.5, 18.57], [-7.77, -4.49, 7.66], [-9.72, 3.36, 8.38], [-7.77, 4.49, 9.2], [-9.72, 3.37, 10.76], [-7.78, 4.49, 11.55], [-7.78, -4.49, 12.34], [-7.78, 4.5, 13.92], [-7.78, -4.49, 14.69], [-9.7, 3.35, 15.5], [-7.78, -4.49, 17.02], [-1.96, 10.07, 17.87], [-7.82, 4.49, 18.5], [-1.94, 5.61, 7.66], [-1.94, 3.36, 8.38], [-7.77, -2.25, 9.2], [-1.94, 3.37, 10.76], [-7.78, -2.24, 11.55], [-1.94, 5.61, 12.34], [-7.78, -2.25, 13.92], [-1.95, 5.61, 14.7], [-1.97, 3.36, 15.51], [-1.93, 5.63, 17.06], [-1.96, 3.39, 17.87], [-7.76, -2.28, 18.5], [-1.94, -1.13, 7.66], [-3.89, 6.73, 8.38], [-1.94, 7.85, 9.2], [-3.89, 6.73, 10.76], [-1.94, 7.86, 11.55], [-1.94, -1.12, 12.34], [-1.94, 7.85, 13.92], [-1.94, -1.12, 14.7], [-3.89, 6.73, 15.5], [-1.96, -1.12, 17.06], [-3.89, 6.74, 17.91], [-1.97, 7.86, 18.58], [-9.07, 2.23, 30.74], [-7.77, -4.5, 29.39], [-6.48, 4.47, 28.36], [-9.07, 2.23, 27.2], [-7.78, -4.5, 25.91], [-6.25, 4.55, 24.51], [-8.96, 2.45, 23.46], [-7.78, -4.5, 20.16], [-5.97, 5.21, 20.65], [-7.95, 2.34, 20.05], [-3.24, 3.35, 30.74], [-3.88, 6.72, 29.39], [-8.42, -1.14, 28.36], [-3.24, 3.35, 27.2], [-3.89, 6.72, 25.91], [-8.6, -0.97, 24.54], [-3.1, 3.14, 23.46], [-3.9, 6.72, 22.87], [-1.52, 5.69, 20.66], [-3.73, 2.35, 20.05], [-5.18, -2.26, 30.74], [-5.83, 1.11, 29.39], [-2.59, -0.02, 28.36], [-5.18, -2.26, 27.2], [-5.84, 1.11, 25.91], [-2.65, -0.25, 24.53], [-5.45, -2.26, 23.46], [-5.84, 1.12, 21.95], [-2.22, -0.81, 20.65], [-5.82, -1.31, 20.04]], "relaxed_positions_A": [[-5.83, -1.13, 7.66], [-5.83, -3.37, 8.38], [-3.89, -2.25, 9.2], [-5.83, -3.37, 10.76], [-3.89, -2.24, 11.55], [-5.83, -1.12, 12.34], [-3.88, -2.24, 13.92], [-5.83, -1.12, 14.71], [-5.82, -3.34, 15.53], [-5.82, -1.06, 17.16], [-5.8, -3.36, 17.88], [-3.85, -2.29, 18.59], [-7.77, 2.24, 7.66], [-7.77, -0.0, 8.38], [-5.83, 1.12, 9.2], [-7.77, -0.0, 10.76], [-5.83, 1.12, 11.55], [-7.78, 2.24, 12.34], [-5.83, 1.12, 13.92], [-7.77, 2.22, 14.71], [-7.75, -0.01, 15.53], [-7.72, 2.18, 17.16], [-7.78, -0.01, 17.94], [-5.81, 1.11, 18.9], [-3.88, 2.24, 7.66], [-3.89, -0.0, 8.38], [-1.94, 1.12, 9.2], [-3.89, -0.0, 10.76], [-1.94, 1.12, 11.55], [-3.89, 2.24, 12.34], [-1.93, 1.11, 13.93], [-3.9, 2.24, 14.71], [-3.9, 0.01, 15.52], [-3.96, 2.22, 17.15], [-3.88, -0.01, 17.91], [-1.91, 1.13, 18.53], [-5.83, 5.61, 7.66], [-5.83, 3.36, 8.38], [-3.89, 4.49, 9.2], [-5.83, 3.37, 10.76], [-3.89, 4.49, 11.55], [-5.83, 5.61, 12.34], [-3.89, 4.48, 13.92], [-5.83, 5.6, 14.71], [-5.84, 3.34, 15.52], [-5.83, 5.59, 17.08], [-5.83, 3.36, 17.92], [-3.88, 4.52, 18.61], [-7.77, -4.49, 7.66], [-9.72, 3.36, 8.38], [-7.77, 4.49, 9.2], [-9.72, 3.37, 10.76], [-7.78, 4.49, 11.55], [-7.78, -4.49, 12.34], [-7.77, 4.5, 13.93], [-7.77, -4.5, 14.71], [-9.68, 3.33, 15.53], [-7.77, -4.5, 17.04], [-1.94, 10.06, 17.88], [-7.81, 4.49, 18.53], [-1.94, 5.61, 7.66], [-1.94, 3.36, 8.38], [-7.77, -2.25, 9.2], [-1.94, 3.37, 10.76], [-7.78, -2.24, 11.55], [-1.94, 5.61, 12.34], [-7.78, -2.26, 13.93], [-1.94, 5.6, 14.71], [-1.98, 3.35, 15.53], [-1.93, 5.61, 17.09], [-1.98, 3.37, 17.87], [-7.77, -2.3, 18.53], [-1.94, -1.13, 7.66], [-3.89, 6.73, 8.38], [-1.94, 7.85, 9.2], [-3.89, 6.73, 10.76], [-1.94, 7.86, 11.55], [-1.94, -1.12, 12.34], [-1.94, 7.84, 13.92], [-1.94, -1.13, 14.71], [-3.88, 6.72, 15.5], [-1.96, -1.13, 17.08], [-3.89, 6.72, 17.84], [-1.99, 7.84, 18.6], [-9.06, 2.23, 30.76], [-7.76, -4.5, 29.42], [-6.46, 4.47, 28.38], [-9.06, 2.23, 27.23], [-7.77, -4.5, 25.93], [-6.26, 4.55, 24.61], [-8.96, 2.45, 23.5], [-7.79, -4.51, 20.23], [-6.0, 5.14, 20.71], [-7.97, 2.32, 20.07], [-3.22, 3.35, 30.76], [-3.87, 6.72, 29.42], [-8.41, -1.14, 28.38], [-3.22, 3.35, 27.23], [-3.88, 6.72, 25.93], [-8.59, -0.96, 24.58], [-3.1, 3.16, 23.51], [-3.91, 6.73, 22.88], [-1.47, 5.69, 20.72], [-3.68, 2.36, 20.08], [-5.17, -2.26, 30.76], [-5.81, 1.11, 29.42], [-2.58, -0.02, 28.38], [-5.17, -2.26, 27.23], [-5.82, 1.11, 25.93], [-2.69, -0.25, 24.58], [-5.44, -2.28, 23.5], [-5.83, 1.1, 21.9], [-2.25, -0.77, 20.7], [-5.81, -1.36, 20.07]], "largest_force_eV_per_A": 0.018}, "notes_on_the_results": {"warnings": ["The joined cell has rearranged, moving an atom of Mg in SrMg by 2.1 Å, and another search could end elsewhere.", "Alone, the slab of SrMg has rearranged, moving an atom of Mg by 1.6 Å. Its bare levels are that slab's, and the work is measured against it.", "In the joined cell, through much of the slab of SrMg, some distances between neighbours have changed by about 0.5 Å beyond any strain, so it may no longer have the structure that is named."]}, "run_times": ["structure search with the learned potential PET-MAD and D3 (114 atoms): 251 s on 16 vCPUs (AMD EPYC).", "r²SCAN+rVV10 relaxation of a slab in our DFT code, 4 runs (30 to 114 atoms): 44 to 257 s each on 16 vCPUs (Intel Xeon).", "r²SCAN+rVV10 single point of a slab in our DFT code, 4 runs (30 to 114 atoms): 40 to 317 s each on 16 vCPUs (Intel Xeon).", "r²SCAN+rVV10 relaxation of a slab in our DFT code (30 atoms): 100 s on 16 vCPUs (Intel Xeon).", "r²SCAN+rVV10 single point of a slab in our DFT code (30 atoms): 130 s on 16 vCPUs (Intel Xeon)."]}